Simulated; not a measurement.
{"formula": "C17H16ClNO2", "space_group": "P-1", "property": "spin–orbit splittings at the band edges", "method": {"name": "r²SCAN with spin–orbit coupling", "program": "dft", "known_error": "In our tests on 11 semiconductors with no atom heavier than tellurium, r²SCAN's split-off energies were typically 5% under the measured ones (in Carrier and Wei, arXiv:cond-mat/0403409), while its gaps are usually too narrow, and its spin splittings have had only one test against measurement (Sakano et al., arXiv:1205.3005)."}, "notes": ["The bands, and so the gap, were made self-consistent with spin–orbit coupling, with no atom moved.", "The crystal has an inversion, which with time reversal keeps every level twofold, so no band's spins are split.", "Coordinates of k are in the reciprocal axes of the conventional cell.", "The remaining notes are on the crystal's structure and ground state.", "In a crystal of molecules, the gap in r²SCAN+rVV10 was typically 35 to 45% narrower than by G₀W₀ in our tests."], "structure": {"cell": {"a": 7.848, "b": 8.502, "c": 11.248, "alpha": 105.91, "beta": 95.05, "gamma": 96.85}, "sites": [["C", "2i", 0.0178, 0.4501, 0.1864], ["C", "2i", 0.0136, 0.3967, 0.8231], ["C", "2i", 0.0826, 0.6348, 0.7486], ["C", "2i", 0.1514, 0.3277, 0.7701], ["C", "2i", 0.1996, 0.88, 0.4805], ["C", "2i", 0.1833, 0.1644, 0.7864], ["C", "2i", 0.2151, 0.5629, 0.6912], ["C", "2i", 0.2519, 0.409, 0.7005], ["C", "2i", 0.2814, 0.3138, 0.4275], ["C", "2i", 0.314, 0.8969, 0.0716], ["C", "2i", 0.3373, 0.7964, 0.4143], ["C", "2i", 0.3627, 0.7397, 0.044], ["C", "2i", 0.3604, 0.1461, 0.8326], ["C", "2i", 0.4033, 0.3011, 0.5329], ["C", "2i", 0.4278, 0.0321, 0.1479], ["C", "2i", 0.4094, -0.0109, 0.8064], ["C", "2i", 0.477, 0.2822, 0.9061], ["H", "2i", 0.066, 0.6697, 0.1272], ["H", "2i", 0.0582, 0.7563, 0.7447], ["H", "2i", 0.1099, 0.9098, 0.4129], ["H", "2i", 0.1262, 0.8007, 0.5259], ["H", "2i", 0.1706, 0.3699, 0.4608], ["H", "2i", 0.1877, 0.914, 0.0339], ["H", "2i", 0.2567, 0.9944, 0.5514], ["H", "2i", 0.2368, 0.1904, 0.3635], ["H", "2i", 0.2853, 0.6785, 0.3453], ["H", "2i", 0.2945, 0.6267, 0.6395], ["H", "2i", 0.2748, 0.6339, 0.9842], ["H", "2i", 0.3476, 0.3873, 0.3746], ["H", "2i", 0.3192, 0.885, 0.7481], ["H", "2i", 0.409, 0.8738, 0.3666], ["H", "2i", 0.3906, 0.1544, 0.1701], ["H", "2i", 0.4404, 0.4045, 0.9238], ["O", "2i", 0.0628, 0.0507, 0.7658], ["O", "2i", 0.4583, 0.7651, 0.5076], ["N", "2i", 0.3879, 0.3382, 0.6487], ["Cl", "2i", 0.1833, 0.3601, 0.1131]], "relaxed_in": "r²SCAN+rVV10", "starting_structure": "a measured one from the Crystallography Open Database"}, "values": {"r²SCAN_gap_without_the_coupling_eV": 2.8, "r²SCAN_gap_with_the_coupling_eV": 2.8, "valence_top_at": "near k = (−0.5, 0.42, 0.08)", "conduction_bottom_at": "zone-boundary point k = (0, 0.5, 0)", "valence_spin_splitting_meV": 0, "valence_spin_splitting_coefficient_α_eV_Å": 0, "conduction_spin_splitting_meV": 0, "conduction_spin_splitting_coefficient_α_eV_Å": 0}, "ground_state": {"method": "r²SCAN+rVV10", "program": "dft", "energy_above_hull_meV_per_atom": 229, "magnetic_order": "none"}, "notes_on_the_results": {"notes": ["Without the coupling, neither edge is a threefold level that lies clear of the other bands, so no split-off energy is given.", "The remaining notes are on the crystal's structure and ground state.", "Its volume ends 8% smaller than in the measured structure from which it began. The calculation leaves out thermal and zero-point expansion."]}, "run_times": {"this_property": ["r²SCAN single point, 2 runs (74 atoms): 7 s (18 k-points) and 28 s (72 k-points) on 16 vCPUs (AMD EPYC).", "r²SCAN single point with band energies, 2 runs (74 atoms, 18 k-points): 16 s (bands at 29 k-points) and 30 s (bands at 81 k-points) on 16 vCPUs (AMD EPYC).", "r²SCAN+SOC single point with band energies (74 atoms, 18 k-points, with a search for the band edges over many further k-points): 34 s on 16 vCPUs (AMD EPYC).", "Together these used 31 vCPU-minutes."]}}